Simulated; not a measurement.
{"formula": "BaPt", "space_group": "P6_3/mmc", "property": "Seebeck coefficient against doping and temperature", "of": {"carriers": "holes"}, "method": {"name": "Boltzmann equation at a constant relaxation time, on HSE06's bands with spin–orbit coupling, as our own script fitted them to its levels and r²SCAN's", "program": "The DFT code and BoltzTraP2 26.3.1", "known_error": "In our tests on five undoped semimetals at 300 K, it had the wrong sign in two, and missed the measured coefficients by 8 to 79 μV/K, while it gave another, Fe₂VAl, a false gap of about 1 eV. In later tests with the DFT code on ScAs and WSi₂, whose bands overlap by over 1 eV, it had the right signs, and missed their small coefficients by up to 7 μV/K. Our only test on a doped crystal whose bands overlap by over 0.1 eV in r²SCAN was Cu₃SbSe₄, which is really a semiconductor, and there it missed measured coefficients by up to 370 μV/K."}, "notes": ["Each mass is that of one parabolic band with as many holes and the same conductivity or Seebeck coefficient. Those are of the holes alone, and count the undoped crystal's own among them.", "The values without an axis are for grains of all orientations side by side.", "While one sign of carrier conducts, the coefficient depends on how the relaxation time changes with energy, and not on its length. The second set of values has scattering in proportion to the density of states, which in doped crystals missed measurements by more, nearly always falling short, and sometimes had the wrong sign. Among undoped semimetals it had the measured sign in CoSi, NbP, NbAs, TaAs and ScAs, but on r²SCAN's bands not in Fe₂VAl.", "Doping only moves the Fermi level in the static crystal's bands, which is crude at 10²¹ per cm³. Phonon drag and polarons are left out, and whether the crystal can be so doped or so heated isn't calculated."], "caution": "Some of these results are doubtful; see the notes after them.", "structure": {"cell": {"a": 5.082, "c": 5.452}, "sites": [["Ba", "2c", "1/3", "2/3", 0.25], ["Pt", "2a", 0, 0, 0]], "relaxed_in": "r²SCAN", "starting_structure": "a measured one from the Crystallography Open Database"}, "values": {"net_doping_per_cm3": [1e+18, 1e+19, 1e+20, 1e+21], "seebeck_coefficient_microvolt_per_K": {"300 K": [-16, -16, -13, 25], "600 K": [-23, -22, -18, 36], "900 K": [-21, -21, -16, 37]}, "seebeck_coefficient_with_scattering_by_density_of_states_microvolt_per_K": {"300 K": [-6, -6, -4, 12], "600 K": [3, 3, 5, 15], "900 K": [9, 9, 10, 20]}, "seebeck_coefficient_by_axis_microvolt_per_K": {"a": {"300 K": [-23, -23, -24, 11], "600 K": [-32, -32, -31, 8], "900 K": [-30, -30, -29, 3]}, "c": {"300 K": [-3, -2, 6, 36], "600 K": [-8, -7, 3, 60], "900 K": [-10, -9, 0, 66]}}, "conductivity_over_relaxation_time_1e18_per_ohm_m_s": {"300 K": [91, 91, 89, 100], "600 K": [99, 99, 97, 110], "900 K": [110, 110, 110, 120]}, "conductivity_over_relaxation_time_by_axis_1e18_per_ohm_m_s": {"a": {"300 K": [91, 90, 86, 67], "600 K": [91, 91, 88, 75], "900 K": [93, 93, 91, 83]}, "c": {"300 K": [93, 93, 94, 170], "600 K": [120, 120, 120, 170], "900 K": [150, 150, 150, 190]}}, "undoped_seebeck_coefficient_microvolt_per_K": {"300 K": -16, "600 K": -23, "900 K": -21}, "undoped_seebeck_coefficient_with_scattering_by_density_of_states_microvolt_per_K": {"300 K": -6, "600 K": 3, "900 K": 9}, "undoped_seebeck_coefficient_by_axis_microvolt_per_K": {"a": {"300 K": -23, "600 K": -32, "900 K": -30}, "c": {"300 K": -3, "600 K": -8, "900 K": -10}}, "undoped_conductivity_over_relaxation_time_1e18_per_ohm_m_s": {"300 K": 92, "600 K": 99, "900 K": 110}, "undoped_conductivity_over_relaxation_time_by_axis_1e18_per_ohm_m_s": {"a": {"300 K": 91, "600 K": 91, "900 K": 93}, "c": {"300 K": 93, "600 K": 120, "900 K": 150}}, "undoped_carriers_of_each_sign_per_cm3": {"300 K": 4.4e+20, "600 K": 5e+20, "900 K": 6.1e+20}, "fermi_level_below_the_valence_band_top_eV": {"300 K": [0.52, 0.52, 0.53, 0.67], "600 K": [0.52, 0.53, 0.54, 0.67], "900 K": [0.53, 0.53, 0.55, 0.66]}, "conductivity_mass_in_electron_masses": {"300 K": [0.25, 0.26, 0.26, 0.29], "600 K": [0.26, 0.26, 0.27, 0.31], "900 K": [0.28, 0.28, 0.28, 0.32]}, "seebeck_mass_in_electron_masses": {"300 K": [0.58, 0.59, 0.64, 1.0], "600 K": [0.66, 0.67, 0.7, 1.1], "900 K": [0.76, 0.76, 0.79, 1.0]}, "highest_power_factor_over_relaxation_time_1e10_W_per_m_K2_s": {"300 K": 6.0, "600 K": 14, "900 K": 16}, "doping_at_that_power_factor_per_cm3": {"300 K": 1e+21, "600 K": 1e+21, "900 K": 1e+21}, "seebeck_coefficient_at_that_power_factor_microvolt_per_K": {"300 K": 25, "600 K": 36, "900 K": 37}, "overlap_of_these_bands_eV": 0.64}, "ground_state": {"method": "r²SCAN", "program": "dft", "energy_above_hull_meV_per_atom": 0, "magnetic_order": "none"}, "notes_on_the_results": {"notes": ["The bands are r²SCAN's, corrected by a fit to HSE06's own levels at 55 k-points. Near the edges the fit misses a point that is left out of it by about 6 meV, on average.", "The bands have an overlap of 0.64 eV, against an overlap of 0.65 eV in r²SCAN with spin–orbit coupling. A narrow gap or an overlap can change much with the method, and these results with it.", "Within 0.3 eV of their top, the valence bands have maxima at a point near k = (0.33, 0.33, 0.08) (4 valleys). Here k is in the reciprocal axes of the conventional cell. Valleys with a barrier of under 15 meV between them count as one.", "BoltzTraP2 interpolated the bands from 693 k-points that symmetry leaves distinct, and misses further points in and around the overlap by about 5 meV.", "If the real crystal has a gap, even HSE06 may leave it too narrow or closed, since the structure was relaxed without one, which can move the bonds that set it.", "The undoped crystal's own electrons and holes change the coefficient by 10 μV/K or more up to 10²⁰ per cm³ at 300 K, up to 10²¹ at 600 K and up to 10²¹ at 900 K, and the second set's often at heavier doping and lower temperature too. Those values, of which some even have their sign reversed, hang on the overlap, and on giving electrons and holes the same relaxation time.", "The undoped values hang on the overlap, and the coefficient above all on the assumption that electrons and holes have the same relaxation time. At 600 and 900 K the two sets disagree even in its sign, so the bands alone don't settle it.", "The highest power factor is sought among the dopings of 10¹⁷ to 10²¹ per cm³ that give the coefficient the carriers' own sign, and leave the Fermi level within 0.5 eV of the overlap. At 300, 600 and 900 K it is still rising at one of those limits. At 300, 600 and 900 K its coefficient is under 100 μV/K in size, so the carriers' own conduction of heat would leave a poor thermoelectric.", "The remaining notes are on the crystal's structure and ground state.", "Learned potentials relaxed some other structures of this formula and put them higher, and DFT didn't calculate them, so one may still be lower."]}, "run_times": {"this_property": ["r²SCAN+SOC single point with band energies, 7 runs (4 atoms, 8×8×8 k-mesh): from 11 s (bands at 40 k-points) to 18 s (bands at 132 k-points) on 16 vCPUs (AMD EPYC), summing to 1.7 min.", "r²SCAN+SOC single point with band energies, 3 runs (4 atoms, 8×8×8 k-mesh): from 15 s (bands at 4 k-points) to 16 s (bands at 13 k-points) on 4 vCPUs (AMD EPYC), summing to 47 s.", "Gaussian-process model of a hybrid's correction to the bands, 3 runs: 2 to 3 s each on 4 vCPUs (AMD EPYC), summing to 7 s.", "HSE06+SOC single point with band energies, 2 runs (4 atoms, 4×4×4 k-mesh, light settings): 43 s (bands at 19 k-points) and 56 s (bands at 24 k-points) on 16 vCPUs (AMD EPYC).", "BoltzTraP2, band interpolation and Boltzmann transport (4 atoms, 5 bands, 693 irreducible k-points): 37 s on 4 vCPUs (AMD EPYC).", "BoltzTraP2, band interpolation and search for valleys (4 atoms, 5 bands, 693 irreducible k-points): 33 s on 4 vCPUs (AMD EPYC).", "Together these used 62 vCPU-minutes."]}}